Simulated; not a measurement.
{"formula": "TaNi3", "space_group": "P2_1/m", "property": "relaxed structure and ground state", "method": {"name": "r²SCAN+D4", "program": "dft", "in_general": "The crystal is relaxed with density functional theory in a plane-wave PAW code, using r²SCAN+D4, with spin. That is r²SCAN, a meta-GGA functional, with the D4 correction for dispersion forces. DFT starts from a learned potential's guess (PET-MAD or PET-OMat) where that lies near the starting structure, and from the starting structure too where the guess goes far. A few collinear magnetic orders are tried wherever a moment survives, and the relaxation keeps the starting symmetry unless such an order lowers it. All this is at 0 K, for perfectly ordered crystals, without zero-point energy, spin–orbit coupling or a Hubbard U. D4 adds an attraction between pairs of atoms, whose strength goes by their elements, their numbers of neighbours and their estimated charges, and a term for triples. For many elements the pairs' strength can change abruptly with the number of neighbours, which put steps of up to 40 meV per atom in the energies of their measured crystals as we scaled the cells. Such steps turned up with Be, Na, Mg, K, Ca, Cr, Mn, Fe, Co, Ni, Rb, Sr, Tc, Ru, Pd, In, Sn, Cs, Ba, Eu, Re, Os, Tl and Pb, though seldom with some of them. Smaller ones, of up to about 7 meV per atom, also turned up with some of the other elements, most often Mo and W."}, "notes": ["The dispersion term of r²SCAN+D4 can change abruptly with an atom's number of neighbours. As we scaled measured crystals' cells, this put steps of up to 12 meV per atom in the energies of some with Ni. We didn't check this crystal or its elements' references for such a step. One could make its cell and energy wrong."], "structure": {"cell": {"a": 4.49, "b": 5.062, "c": 8.544, "beta": 100.86}, "sites": [["Ta", "2e", 0.1123, 0.25, 0.3781], ["Ta", "2e", 0.2897, 0.25, 0.8725], ["Ni", "2e", 0.7014, 0.25, 0.1265], ["Ni", "2e", 0.8661, 0.25, 0.6238], ["Ni", "4f", 0.2052, 0.0013, 0.1233], ["Ni", "4f", 0.3864, 0.5026, 0.6267]], "relaxed_in": "r²SCAN+D4", "starting_structure": "a calculated one from the Materials Project", "before_relaxation": {"space_group": "P2_1/m", "cell": {"a": 4.5, "b": 5.078, "c": 8.564, "beta": 100.88}, "sites": [["Ta", "2e", 0.1125, 0.25, 0.3782], ["Ta", "2e", 0.2895, 0.25, 0.8725], ["Ni", "2e", 0.7021, 0.25, 0.1266], ["Ni", "2e", 0.8658, 0.25, 0.6238], ["Ni", "4f", 0.2058, 0.0013, 0.1232], ["Ni", "4f", 0.3859, 0.5026, 0.6267]]}}, "values": {"volume_Å3_per_atom": 11.92, "density_g_per_cm3": 12.44, "formation_energy_eV_per_atom": -0.334, "band_gap_eV": 0.0, "magnetic_order": "none"}, "notes_on_the_results": {"notes": ["Relaxed TaNi₃: space group P2_1/m, 16 atoms in the primitive cell, 11.92 Å³ per atom, 12.44 g/cm³", "Neighbours: Ta1 has 12 Ni at 2.53 to 2.62 Å [anticuboctahedron]. Ta2 has 12 Ni at 2.53 to 2.59 Å [cuboctahedron]. Ni1 has 4 Ta (2 at 2.53, 1 at 2.56 and 1 at 2.57 Å) and 8 Ni (4 at 2.55 and 4 at 2.59 Å) [cuboctahedron]. Ni2 has 8 Ni at 2.51 to 2.66 Å and 4 Ta (2 at 2.53, 1 at 2.55 and 1 at 2.57 Å) [anticuboctahedron]. Ni3 has 8 Ni at 2.52 to 2.59 Å and 4 Ta (2 at 2.57, 1 at 2.59 and 1 at 2.62 Å) [cuboctahedron]. Ni4 has 8 Ni at 2.51 to 2.66 Å and 4 Ta (2 at 2.56 and 2 at 2.58 Å) [anticuboctahedron]. The shortest Ta–Ta distance is 3.54 Å.", "Formation energy: −0.334 eV per atom, from bcc Ta (space group Im-3m) and ferromagnetic fcc Ni (space group Fm-3m).", "Magnetism: no moments. No lower state came from starting with parallel spins.", "Band gap (r²SCAN+D4): none, so it is a metal. The density of states at the Fermi level, averaged over about 0.1 eV, is 0.43 per eV per atom."]}, "run_times": {"this_calculation": ["r²SCAN+D4 single point, 2 runs (16 atoms): 12 s (168 k-points, light settings) and 19 s (48 k-points, spin-polarised) on 4 vCPUs (AMD EPYC).", "r²SCAN+D4 single point, 3 runs (16 atoms): from 12 s (440 k-points) to 28 s (168 k-points, spin-polarised, light settings) on 16 vCPUs, summing to 56 s.", "r²SCAN+D4 relaxation (16 atoms, 192 k-points, 5 steps): 20 s on 16 vCPUs (AMD EPYC).", "r²SCAN+D4 single point with band energies (16 atoms, 270 k-points, bands at 354 k-points): 33 s on 16 vCPUs (Intel Xeon).", "Together these used 31 vCPU-minutes."]}}